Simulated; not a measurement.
{"step": "O2* → 2 O*", "covered_by": "O*, 8 in the cell, or 7.5 a nm²", "face": "Rh(211)", "about": "Part of a network of reactions for the thermal atomic layer deposition of Rh on itself. The slab was cut from the crystal at rev-vdW-DF2's lattice (a = 3.811 Å), and is 8.4 Å thick, with its lowest 50% of atoms held. It has (111) terraces three atoms wide, between (100) steps. In rev-vdW-DF2's tests of this slab with Cl, CO and an adatom, a finer k-mesh than the energies' moved an energy of adsorption by up to 0.02 eV (1.3%), a wider cell (where the site was the same) by 0.006 eV (0.4%), and more held layers by 0.03 eV (1.7%), where the percentages are of those energies' mean size. The clean slab has no moment in rev-vdW-DF2, but r²SCAN+rVV10 has a magnetic state that is 2 meV an atom lower, which isn't used.", "method": "Plane-wave PAW DFT in our DFT code. rev-vdW-DF2 made the structures and vibrations, from starts that learned potentials proposed, and r²SCAN+rVV10, optB88-vdW and RPBE are single points on those structures. optB88-vdW is close kin to rev-vdW-DF2, so their agreement shows little. RPBE has no dispersion, so it binds large fragments too weakly, to the slab and to each other. A star marks what is adsorbed. Energies are electronic, with no zero-point energy unless they say so. PET-MAD ran with D3 dispersion. The slab is Rh72, with its lowest 36 atoms held, in a cell of 1.07 nm² by 22.5 Å, with a dipole correction. Its k-mesh is 2×2 shifted for structures and 3×3 for energies, which are extrapolated from a Gaussian smearing of 0.2 eV. Each energy had a search for lower electronic states. rev-vdW-DF2's also tested for a magnet, and the other methods have spin only where it found one. In a bond or a structure the slab's atoms are marked (s) and the layer's (l), and z is from the slab's highest atom under the layer alone. Atoms count as bonded within 1.22 times the sum of their covalent radii plus 0.1 Å, and hollows of different stacking aren't told apart. Wavenumbers are with the slab held still, so by the reduced mass the stretch of a bond to one of its atoms is too low, by up to about half where that atom is much the lighter. The layer is held still too, so the stretch of a heavy atom's bond to one of its light atoms can be several times too low. The layer's copies are spectators, and whatever the equation names is added to them. Every structure has that same count, which stay whole on the slab but are arranged anew, and its energy is taken against the layer alone, as its own search arranged it, which needn't be the lowest way. What is added can squeeze the spectators into the rest of a small cell, which can cost more than on a wide face at this coverage. Only a metal atom that is added, bare or in a complex, may bond to spectators, and not if one of its ligands is their like. Any other bond to one counts as another species, and so as another step. Whether such a layer would form, or last at a process's temperature, isn't tested here. Each reactant and product is at its lowest found, in a cell of its own with the whole layer. But O2* was sought by landing the free molecule, so a lower form may lie behind a barrier. A path may pass through such a form, and the values still count from the given one.", "the_layer_alone_in_rev-vdW-DF2": {"copies_by_their_bonds": {"O to 3 Rh": 8}}, "search": "The learned potential PET-MAD began 18 scans and 40 guesses with the bonds half made, tried tops in 64 further arrangements of the spectators, and refined the lowest. DFT tried 3 of its lowest paths, and a lower one may exist. Moves between sites, of the spectators too, are taken to be faster than the step.", "known_errors": ["Against 15 barriers of small molecules on Ru, Rh, Ir and NiAl, derived from measurements (three are those of functionals that match molecular beams, one of them RPBE), the mean absolute error was 0.41 eV (46% of the mean size) in rev-vdW-DF2, 0.50 (55%) in r²SCAN+rVV10, 0.35 (39%) in optB88-vdW and 0.16 (18%) in RPBE. On average rev-vdW-DF2 put the 7 from the gas 0.56 eV (77%) too low, the 5 splittings on the surface 0.29 eV (31%) too low and the 3 recombinations 0.28 eV (22%) too high. In rev-vdW-DF2, 29 differences between them of over 0.2 eV (0.87 on average) were 58% off, and 86% had the right sign. So rev-vdW-DF2 missed our pass mark (0.2 eV and 25%, with differences under 50% off and 85% right in sign). RPBE met it. Trends between faces are barely tested. No measured case had a halogen, a precursor or a large ligand, or was on Mo or a silicide.", "That check is of clean faces. Among spectators only two values were checked, water's binding among O on Ru and CO's barrier to burning among O on Rh (with 0.44 of a layer, against the measured 0.5), and the mean absolute error was 0.18 eV (20% of the mean size) in rev-vdW-DF2, 0.33 (37%) in r²SCAN+rVV10, 0.18 (21%) in optB88-vdW and 0.27 (30%) in RPBE. These are too few for a pass.", "A lower arrangement may exist. A fragment that is no step's reactant has seldom had such a start.", "Of 161 random states and tops on covered faces, a search twice as long from another seed found one lower by over 0.1 eV for 29 (18%), by 1.12 eV at most, and only a higher one for 25. It found one for 1 of the 2 that had none.", "In 14 random cases with no spin in the narrower cells, VASP's r²SCAN+rVV10 gave the saddles' heights over their two ends within 0.008 eV of this program's on average (1.0% of their mean size), and 0.04 eV at worst."], "outcome": "On the lowest proposed path DFT found no saddle, and its start relaxed straight to the products. The top is no stationary point: DFT relaxed it with its reacting coordinates held where PET-MAD's path was highest, and with springs on any other bond within the adsorbate that was about to part.", "top_above_the_reactants_eV": {"covered": {"rev-vdW-DF2": 0.05, "r²SCAN+rVV10": -0.02, "optB88-vdW": 0.05, "RPBE": 0.36, "range": "0.38 eV, 317% of their mean size (0.07 eV without RPBE)"}, "clean": {"rev-vdW-DF2": 0.23, "r²SCAN+rVV10": 0.33, "optB88-vdW": 0.2, "RPBE": 0.22}}, "top_above_the_free_molecule_eV": {"covered": {"rev-vdW-DF2": -1.22, "r²SCAN+rVV10": -1.18, "optB88-vdW": -1.2, "RPBE": -0.28, "range": "0.94 eV, 97% of their mean size (0.04 eV without RPBE)", "signs": "agree"}, "clean": {"rev-vdW-DF2": -1.99, "r²SCAN+rVV10": -1.82, "optB88-vdW": -2.04, "RPBE": -1.42}}, "top_above_the_products_eV": {"covered": {"rev-vdW-DF2": 1.39, "r²SCAN+rVV10": 1.52, "optB88-vdW": 1.43, "RPBE": 1.52, "range": "0.13 eV, 9% of their mean size (0.13 eV without RPBE)"}, "clean": {"rev-vdW-DF2": 2.68, "r²SCAN+rVV10": 2.93, "optB88-vdW": 2.66, "RPBE": 2.56}}, "reaction_energy_eV": {"covered": {"rev-vdW-DF2": -1.35, "r²SCAN+rVV10": -1.54, "optB88-vdW": -1.38, "RPBE": -1.16, "range": "0.38 eV, 28% of their mean size (0.19 eV without RPBE)", "signs": "agree"}, "clean": {"rev-vdW-DF2": -2.45, "r²SCAN+rVV10": -2.6, "optB88-vdW": -2.46, "RPBE": -2.34}}, "rates": {"about": "By transition-state theory, at kT/h over the highest in free energy of the top and the two sides, with no tunnelling, diffusion or count of equivalent paths. Where two fragments meet, a constant is per site, and is to be multiplied by both coverages. The adsorbate's atoms vibrate harmonically on a rigid slab, with imaginary modes and those under 50 cm⁻¹ raised to that, which understates the entropy of what is loosely bound. They leave out the layer's own vibrations and the entropy of its arrangements.", "°C": [200, 300, 400], "forward": {"rev-vdW-DF2_zero_point_change_to_the_top_eV": -0.03, "rev-vdW-DF2_prefactor_over_the_top_at_300_°C_per_s": "2.0e+12", "log10_rate_constant_per_s": {"rev-vdW-DF2": [12.1, 12.1, 12.2], "r²SCAN+rVV10": [12.8, 12.8, 12.7], "optB88-vdW": [12.0, 12.1, 12.1], "RPBE": [8.8, 9.4, 9.9], "range": [4.0, 3.4, 2.8], "range_without_RPBE": [0.8, 0.7, 0.6]}}, "backward": {"rev-vdW-DF2_zero_point_change_to_the_top_eV": -0.02, "rev-vdW-DF2_prefactor_over_the_top_at_300_°C_per_s": "7.7e+12", "log10_rate_constant_per_s": {"rev-vdW-DF2": [-1.7, 0.9, 2.7], "r²SCAN+rVV10": [-3.1, -0.3, 1.7], "optB88-vdW": [-2.1, 0.5, 2.4], "RPBE": [-3.0, -0.2, 1.7], "range": [1.4, 1.2, 1.0], "range_without_RPBE": [1.4, 1.2, 1.0]}}, "from_the_gas": {"about": "Of an ideal gas that is trapped at every collision, and then either leaves or takes this step, on 15 sites a nm². It assumes a free way to where the path begins, which may be a ready hole in the layer, so the real chance may be orders of magnitude lower.", "collisions_per_site_and_s_at_10_Pa": [14000.0, 13000.0, 12000.0], "log10_chance_per_collision_if_the_way_in_is_free": {"rev-vdW-DF2": [0.0, 0.0, 0.0], "r²SCAN+rVV10": [0.0, 0.0, 0.0], "optB88-vdW": [0.0, 0.0, 0.0], "RPBE": [-1.7, -2.1, -2.3], "range": [1.7, 2.1, 2.3], "range_without_RPBE": [0.0, 0.0, 0.0]}}}, "in_rev-vdW-DF2": {"apart": {"O2*": "O to 1 Rh (×2)", "O*": "O to 3 Rh"}, "along_the_path": {"top": {"eV_against_the_top_on_the_structures_mesh": 0.0, "parting_O1–O2_Å": 1.62, "bonded": "O to 2 Rh (×2)"}, "after": {"eV_against_the_top_on_the_structures_mesh": -0.71, "parting_O1–O2_Å": 2.58, "bonded": "O to 2 Rh (×2)"}}, "at_the_top": {"bonds_to_the_slab_Å": {"O1–Rh(s)": [1.97, 2.02], "O2–Rh(s)": [1.98, 1.99]}, "own_bonds_Å": {"O1–O2": 1.62}, "bader_charge_e": -0.94, "bader_charges_e": {"O1": -0.48, "O2": -0.46}, "work_function_eV": {"the_layer_alone": 5.71, "with_it": 6.05}, "wavenumbers_cm-1": "332i 309 376 437 449 486", "to_the_nearest_spectators_Å": ["O2–O(l) 2.62", "O2–O(l) 2.95", "O1–O(l) 3.54"], "structure_Å": "O1 0.00 0.00 0.28; O2 1.27 -1.01 0.27; Rh(s) -0.16 0.66 -1.62; Rh(s) -1.58 -1.10 -0.10; Rh(s) 1.90 -1.05 -1.61; Rh(s) 0.42 -2.78 0.09; O(l) 1.91 -3.37 1.21; O(l) 3.55 0.85 0.55; O(l) -3.29 -1.17 0.91"}}, "doubts": ["The barrier to getting through the layer from the gas has no estimate here, and may be what limits this step.", "Some of these results are doubtful; see the notes after them."], "notes_on_the_results": {"doubts": ["In rev-vdW-DF2 1 of 5 starts of O2* didn't stay as they were. The lowest of those became 2 O*, 0.27 eV below the given state, which may be short-lived.", "In rev-vdW-DF2 1 of 4 starts of O2* on the clean face didn't stay as they were. The lowest of those became 2 O*, 1.84 eV below the given state, which may be short-lived.", "On PET-MAD 7 of 40 starts of O2* on the clean face broke up, so it may split as it lands. Its state is only the lowest that stayed whole.", "Another path has a saddle in rev-vdW-DF2, at +0.47 eV from this top."]}, "run_times": ["a search for a fragment's layers with the learned potential PET-MAD (97 atoms): 5,657 s on 16 vCPUs (AMD EPYC).", "anneals by molecular dynamics, and relaxations with a learned potential, and not DFT (80 atoms): 47 s on one shared H100.", "relaxations with a learned potential, and not DFT (80 atoms): 1 s on one shared H100.", "rev-vdW-DF2 relaxation of a slab in our DFT code, 5 runs (80 atoms): 91 to 134 s each on 16 vCPUs (AMD EPYC, Intel Xeon).", "rev-vdW-DF2 single point on a slab in our DFT code, with a search for lower electronic states, 4 runs (80 to 82 atoms): 35 to 693 s each on 16 vCPUs (AMD EPYC, Intel Xeon).", "a search for a fragment's poses with the learned potential PET-MAD (74 atoms): 314 s on 16 vCPUs (Intel Xeon).", "a search for a step's saddles with the learned potential PET-MAD, 2 runs (74 to 82 atoms): 422 to 1,082 s each on 16 vCPUs (AMD EPYC, Intel Xeon).", "a search for a fragment's poses among spectators with the learned potential PET-MAD (82 atoms): 262 s on 16 vCPUs (AMD EPYC).", "rev-vdW-DF2 search for a saddle and its ends in our DFT code, with the learned potential PET-MAD choosing the steps (82 atoms): 3,454 s on 16 vCPUs (Intel Xeon).", "r²SCAN+rVV10 single point on a slab in our DFT code, with a search for lower electronic states, 2 runs (80 to 82 atoms): 164 to 221 s each on 16 vCPUs (AMD EPYC).", "optB88-vdW single point on a slab in our DFT code, with a search for lower electronic states, 2 runs (80 to 82 atoms): 43 to 62 s each on 16 vCPUs (AMD EPYC).", "RPBE single point on a slab in our DFT code, with a search for lower electronic states, 2 runs (80 to 82 atoms): 47 to 87 s each on 16 vCPUs (AMD EPYC).", "rev-vdW-DF2 force constants of an adsorbate by finite differences in our DFT code (82 atoms): 211 s on 16 vCPUs (AMD EPYC)."]}